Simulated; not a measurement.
{"formula": "Ba2Pd2Au15", "space_group": "R-3m", "property": "orbital make-up of the electronic states", "method": {"name": "r²SCAN, with Löwdin's projections of the states", "program": "our DFT code", "known_error": "In our tests on 61 crystals, our DFT code and VASP agreed within 0.05 eV on a centre and 1 point on a share nine times in ten, but another choice of orbitals often changes a share by 10 to 60% of itself, and typically moves a centre by 0.1 eV, or by 0.3 for an early metal's d and 0.7 for a metal's p."}, "notes": ["Our DFT code projects the states on free atoms' orbitals, made orthogonal by Löwdin's method, and our own script averages over energy, so counts and shares are approximate.", "A shell's centre is the mean energy of the middle 80% of its filled states, over all its element's atoms, and its marks are the means around their 10% and 90% points. Its count includes its share of the bonds, so a formally empty shell has one too.", "Energies are from the Fermi level, and states are counted down to −12 eV, or −17 for Ba 5p. A shell may have gaps between its marks, so its centre is a mean and needn't be a level. Weight in a distant band can pull a mark far out, and the centre too.", "Densities of states are of both spins, and are converged to about 5%, except beside narrow peaks and in dips. Those at the Fermi level are averaged over about 0.1 eV, so beside a steep edge they take in its tail.", "The empty d shell of Ba is projected on for the shares, and not for the counts.", "The d shell of Ba is wide enough to take in part of the neighbours' states, so its weight at the Fermi level can be too high.", "These states are calculated without spin–orbit coupling, which would split Au 5d and Ba 5p."], "caution": "Some of these results are doubtful; see the notes after them.", "values": {"filled_shells": {"Ba 5p": {"electrons_per_atom": 6.0, "centre_eV": -13.51, "lower_mark_eV": -13.6, "upper_mark_eV": -12.9}, "Pd 4d": {"electrons_per_atom": 9.6, "centre_eV": -1.77, "lower_mark_eV": -4.0, "upper_mark_eV": -0.9}, "Au 5d": {"electrons_per_atom": 9.8, "centre_eV": -4.35, "lower_mark_eV": -6.2, "upper_mark_eV": -2.5}}, "states_at_the_fermi_level_per_eV_per_atom": 0.28, "mean_states_per_eV_per_atom_in_ranges_from_the_fermi_level": {"−1.5 to 0 eV": 0.59, "−0.3 to 0 eV": 0.3, "0 to 0.3 eV": 0.29, "0 to 1.5 eV": 0.33}, "shares_at_the_fermi_level_percent": {"Au 5d": 22, "Ba 5d": 12, "Pd 4d": 9, "the rest": 57}, "states_at_the_fermi_level_per_eV_per_atom_of_its_element": {"Ba 5d": 0.31, "Pd 4d": 0.24, "Au 5d": 0.078}}, "structure": {"cell": {"a": 9.706, "c": 14.032}, "sites": [["Ba", "6c", 0, 0, 0.3348], ["Pd", "6c", 0, 0, 0.0971], ["Au", "9d", 0.5, 0, 0.5], ["Au", "18f", 0.2955, 0, 0], ["Au", "18h", 0.1662, 0.8338, 0.486]], "relaxed_in": "r²SCAN", "starting_structure": "a calculated one from the Alexandria database"}, "ground_state": {"method": "r²SCAN", "program": "our DFT code", "energy_above_hull_meV_per_atom": 19, "magnetic_order": "none"}, "notes_on_the_results": {"notes": ["Within 1.5 eV of the Fermi level the density of states, per eV and atom and averaged over about 0.1 eV, is highest (1.07) at −1.40 eV. Within 1.5 eV of the Fermi level it is lowest (0.22) at +0.45 eV.", "The rest of the states lies in shells that aren't named, such as most elements' outer s, or in no orbital, as between the atoms. At the Fermi level it is so large that the named shells are a poor description. Most metals' empty p shells aren't projected on, so their neighbours' counts and shares take in part of that weight."]}, "run_times": {"this_property": ["Our DFT code, r²SCAN single point with density of states, 2 runs (19 atoms, 5×5×5 k-mesh, 9×9×9 k-mesh for the density of states): 63 to 93 s each on 16 vCPUs (Intel Xeon).", "Of these, the runs added for the analysis of the shells (methods run: r²SCAN) used 17 vCPU-minutes.", "Of these, the runs added for the analysis of the Fermi level (methods run: r²SCAN) used 25 vCPU-minutes.", "A calculation may also rest on runs that weren't added for it."]}}